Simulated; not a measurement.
{"formula": "Sr2Cu16Zn", "space_group": "R3m", "property": "plasma frequency and Fermi velocity", "method": {"name": "r²SCAN", "program": "The DFT code and BoltzTraP2 26.3.1", "known_error": "In our tests on 28 metals, its plasma frequencies missed the measured ones by 13% in the median and were mostly too high, most of all in the magnets Fe and FeSn, at 1.7 and 2.6 times the measured."}, "notes": ["BoltzTraP2 interpolated the bands from 1794 irreducible k-points. The sums over the Fermi surface are at 300 K, without spin–orbit coupling. The plasma frequency is Drude's, unscreened. All electrons are taken to have one mean free path λ, which isn't calculated. Correlations that make electrons heavier are left out."], "values": {"plasma_frequency_eV": 4.38, "rms_fermi_velocity_1e5_m_per_s": 5.94, "resistivity_times_mean_free_path_1e-16_ohm_m2": 16.5, "lowest_plasma_frequency_eV": 4.09, "highest_plasma_frequency_eV": 4.91, "resistivity_times_mean_free_path_along_best_axis_1e-16_ohm_m2": 14.1, "resistivity_times_mean_free_path_along_worst_axis_1e-16_ohm_m2": 18.1}, "structure": {"cell": {"a": 8.641, "c": 12.52}, "sites": [["Sr", "3a", 0, 0, 0], ["Sr", "3a", 0, 0, 0.3087], ["Cu", "3a", 0, 0, 0.5554], ["Cu", "9b", 0.1626, 0.8374, 0.8282], ["Cu", "9b", 0.1662, 0.8338, 0.4854], ["Cu", "9b", 0.1713, 0.8287, 0.1432], ["Cu", "18c", -0.0001, 0.2886, 0.6517], ["Zn", "3a", 0, 0, 0.7478]], "relaxed_in": "r²SCAN", "starting_structure": "a calculated one from the Alexandria database"}, "ground_state": {"method": "r²SCAN", "program": "dft", "energy_above_hull_meV_per_atom": 23, "magnetic_order": "none"}, "notes_on_the_results": {"notes": ["The plasma frequency is 4.09 eV in the ab plane and 4.91 along c, with a root mean square of 4.38. On their own k-mesh, these sums have 0.29 states per eV and atom at the Fermi level.", "The resistivity times λ is 18.1 × 10⁻¹⁶ Ω m² in the ab plane and 14.1 along c, with a harmonic mean of 16.5."]}, "run_times": {"this_property": ["r²SCAN single point with band energies, 13 runs (19 atoms, 175 k-points): from 26 s (bands at 44 k-points) to 5.7 min (bands at 320 k-points) on 16 vCPUs (Intel Xeon), summing to 34 min.", "BoltzTraP2, band interpolation and Boltzmann transport, 5 runs (19 atoms, 6 bands): from 4 s (44 irreducible k-points) to 29 s (1,794 irreducible k-points) on 4 vCPUs (AMD EPYC), summing to 54 s.", "Together these used 9.1 vCPU-hours."]}}